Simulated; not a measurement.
{"formula": "Ba2VN3", "space_group": "Cmce", "property": "point defect", "of": {"defect": "O on N's site", "site": ["N", "8f", 0, 0.0961, 0.3658]}, "method": {"name": "HSE06 supercell at one k-point, with the atoms held where r²SCAN left them after a search in PBEsol, and corrected for its size", "program": "VASP 6.6.1, with our DFT code for the band gap and the permittivities, and pydefect 0.10.1 for the correction"}, "notes": ["Only the nearest neighbours are listed, so longer bonds may be left out.", "The remaining notes are on the crystal's structure and ground state.", "The gap in r²SCAN is typically 20 to 30% too narrow, by our tests."], "caution": "Some of these results are doubtful; see the notes after them.", "structure": {"cell": {"a": 5.885, "b": 11.576, "c": 12.998}, "sites": [["Ba", "8f", 0, 0.0558, 0.1456], ["Ba", "8f", 0, 0.1411, 0.5775], ["V", "8f", 0, 0.245, 0.3321], ["N", "8e", 0.25, 0.277, 0.25], ["N", "8f", 0, 0.0961, 0.3658], ["N", "8f", 0, 0.1665, 0.9426]], "relaxed_in": "r²SCAN", "starting_structure": "a calculated one from the Materials Project"}, "values": {"host_band_gap_eV": 2.4, "stable_charges": [1, 0], "further_charges_may_be_stable": true, "transition_levels": [{"charges": "+1/0", "above_valence_band_eV": null, "below_conduction_band_eV": null}]}, "ground_state": {"method": "r²SCAN", "program": "our DFT code", "energy_above_hull_meV_per_atom": 0, "magnetic_order": "none"}, "notes_on_the_results": {"notes": ["Charges from +1 to −1 were calculated, in a supercell of 72 atoms whose images lie 10.6 Å apart. There, at one mean-value k-point, away from Γ, VASP relaxed eleven defect structures with PBEsol, and then, with r²SCAN, the best at each charge that the defect held. A relaxation stops, often at its first step in the second functional, once it is predicted to gain under 4 meV more in the first or 8 meV in the second, and that gain is counted. One that runs out of steps may have up to 50 meV left. The size correction (after Kumagai and Oba) uses a static permittivity of 18 to 26 by axis. Of three sites it is on the one that is lowest at a charge of +1, by 0.00 and 0.62 eV in PBEsol. Its other charges were started only there, and on another site its levels may differ.", "VASP then ran HSE06 on two of the defect's structures and on the perfect cell, with the atoms held. Those are the states that were stable in r²SCAN or might become so, and the hybrid hasn't tested any other charge. The valence-band top is the perfect cell's highest level, moved by r²SCAN's step from its k-point to the true top, and the gap of 2.4 eV is HSE06's by our DFT code.", "A carrier that is widely spread in r²SCAN isn't shown to be localised in the hybrid. In so small a cell its exchange with itself and the size correction then make its level too deep, so that isn't settled.", "As the Fermi level rises through the gap, the defect's charge goes from +1 to 0. (+1/0) isn't settled, and came out 2.13 eV above the valence-band top and 0.27 eV below the conduction-band bottom. No negative state was found to be stable in the gap.", "Counting from the valence-band top, the study from r²SCAN's energies, in the same gap, has (+1/0) at 2.33 eV.", "At a charge of +1, it has 1 V at 1.83 Å, where N had 1 V at 1.78 Å. At a charge of 0, with one unpaired electron and 64% of the atoms' spin on five V, it has 1 V at 1.83 Å, where N had 1 V at 1.78 Å.", "At a charge of −1 the extra electrons spread widely from each of the search's usual starting structures that settled in PBEsol, whose conduction band lies too low. So three distorted starting structures were relaxed again at a k-point where that band lies 0.25 eV higher. None gave a settled structure with those electrons localised in the gap. A DX centre isn't ruled out.", "HSE06 often makes so wide a gap too narrow, by a few tenths of an eV or, in the widest, by over 2 eV, so levels may lie further from one edge or both than is given, and one just inside the true gap may be missed.", "The remaining notes are on the crystal's structure and ground state.", "Learned potentials relaxed some other structures of this formula and put them higher, and DFT didn't calculate them, so one may still be lower."], "on_the_method": {"known_error": "Twenty donors' levels were 0.13 eV from measured ones on average, but the eight deeper than 0.1 eV were 0.3 off and the worst 1.2."}}, "run_times": {"this_property": ["Our DFT code, r²SCAN single point (24 atoms, 24 k-points): 13 s on 4 vCPUs (AMD EPYC).", "Our DFT code, HSE06 single point with band energies (24 atoms, 24 k-points, bands at 1 k-point): 3.1 min on 16 vCPUs (AMD EPYC).", "Our DFT code, r²SCAN single point with band energies (24 atoms, 75 k-points, bands at 4 k-points): 8 s on 16 vCPUs (AMD EPYC).", "Our DFT code, r²SCAN DFPT Γ-point phonons, permittivity and Born charges with their ground state (24 atoms, 48 k-points, further k-points of its own for the field's response): 1.9 min on 16 vCPUs (AMD EPYC).", "pydefect, finite-size charge corrections, 12 runs: 2 to 3 s each on 4 vCPUs, summing to 26 s.", "Its runs, timed or not, include those on the perfect crystal, and the semilocal search for the defect's structures."]}}